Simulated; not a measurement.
{"material": "amorphous Ga₂Ti₂O₇ on monolayer WS₂", "family": "amorphous insulators on monolayer channels", "design": {"channel": "WS2", "host": "Ga", "guest": "Ti", "share": 0.5, "nitrogen": 0}, "what": "one periodic stack of amorphous Ga₂Ti₂O₇ and monolayer WS₂, with two interfaces", "formula": "Ga22Ti22W12H8O81S24", "method": "A stack is periodic, with one perfect trigonal prismatic sheet of 12 formula units between the two faces of a film of the insulator. The film was melted and quenched alone by the learned potential PET-MAD, with every mass set to 25 u, and four hydrogens on each face, which extra anions balance (two H₂O in an oxide). Restraints kept it within 21 Å, the anions apart, and each hydrogen on an anion near its face. That potential, with D3's dispersion, laid the sheet on the film and set the stack's height. Then r²SCAN+rVV10 relaxed its atoms for up to about eight steps at Γ, and r²SCAN at one other k-point lined up the sheet and the film's middle by the potentials at their atoms. The insulator's edges are medians over 6 cells of the glass alone, which PET-MAD quenched and r²SCAN relaxed. They are from PBE0 with 1/ε∞ of exact exchange, in one snapshot of PET-MAD's zero-point and 300 K vibrations. The sheet is cut from the 2H crystal, as r²SCAN+rVV10 relaxes that. Its edges are the free sheet's in HSE06, each moved as spin–orbit coupling moves r²SCAN's. The code is our DFT code, but for the crystal, the spin–orbit shifts and the glass's ε∞, which are VASP's.", "check_against_measurements": {"summary": "This method failed its check, against 20 barriers for holes by photoemission on MoS₂ and WS₂ of one or more layers. A change of insulator was 1.31 eV off (root mean square), where 0.5 was allowed and predicting no change gives 1.28. The values were 1.0 eV off, and the worst, one each of TiO₂ and ZnO, 2.5 eV. Three changes of channel on silica were 0.95 eV off, against 0.57. Six conduction edges by internal photoemission were from 0.4 eV too low to 1.4 eV too high. These figures are from before hydrogen was tethered to the anions in the melt. The channel's gap, which the barrier for electrons subtracts, is unchecked, as are the density, the permittivity and the bonds.", "properties": {}}, "caveats": ["The barriers rest on the dipoles of the film's faces, which the potential and the assumed amount of hydrogen set, and the standard errors leave that out. The potential feels no long-range field, and nothing keeps a film unpolarised. So a stack's barriers are for the film's middle, between faces whose own can differ by 2 eV. An insulator that is grown on a sheet may meet it quite differently, and its screening of the sheet's gap isn't included.", "A stack has a gap if r²SCAN gives it over 0.3 eV at its one k-point. The others are averaged in, and the mean is unsound if they are the majority.", "By our own rule, a cell is partly crystallised if its cations' strongest Bragg peak is over half a perfect crystal's. Glassy ones have 0.15 to 0.4 of it, and some lie between.", "The hybrid's gaps of these glasses can miss those of real films by about 2 eV either way. Silica's is 9.9 eV against a measured 8.9 (Afanas'ev and Stesmans, 2000).", "The quick quench leaves defects in some films, such as molecules of water, or silicon with under four anions."], "this_stack": {"electron_barrier_ev": 0.088, "hole_barrier_ev": 3.184, "r2scan_gap_at_one_k_point_ev": 1.135}, "mean_of_all_stacks": {"electron_barrier_ev": 0.601, "hole_barrier_ev": 2.67, "percent_with_a_gap": 100.0}, "partly_crystallised": false, "strongest_bragg_peak_of_the_cations": 0.224, "closest_pair_across_without_hydrogen": {"atoms": "S–O", "angstrom": 2.83}, "hydrogens_on_no_anion": 0, "oxygens_with_two_or_more_hydrogens": 0, "quench_ps": 14.7, "structure_from_learned_potential": {"lattice_angstrom": [[10.97, 0.0, 0.0], [-5.485, 9.5, 0.0], [0.0, 0.0, 24.497]], "sites_fractional": [["W", 0.1736, 0.6758, 0.0655], ["S", 0.841, 0.3435, 0.0015], ["S", 0.8408, 0.343, 0.1295], ["W", 0.3413, 0.0108, 0.0655], ["S", 0.0077, 0.6767, 0.002], ["S", 0.0076, 0.6762, 0.1298], ["W", 0.1733, 0.1758, 0.0649], ["S", 0.8425, 0.8431, 0.0011], ["S", 0.8395, 0.8428, 0.129], ["W", 0.3407, 0.5096, 0.0643], ["S", 0.0078, 0.1769, 0.0012], ["S", 0.0073, 0.1762, 0.1288], ["W", 0.5087, 0.8441, 0.0645], ["S", 0.1738, 0.5099, 0.0011], ["S", 0.1756, 0.5098, 0.1289], ["W", 0.5083, 0.344, 0.0642], ["S", 0.1727, 0.0083, 0.0031], ["S", 0.1745, 0.0106, 0.1295], ["W", 0.6747, 0.6766, 0.0645], ["S", 0.3403, 0.3419, 0.0005], ["S", 0.3407, 0.3427, 0.1274], ["W", 0.8409, 0.0097, 0.0647], ["S", 0.5078, 0.6767, 0.0006], ["S", 0.5076, 0.6774, 0.1274], ["W", 0.6753, 0.177, 0.0654], ["S", 0.3403, 0.8438, 0.0019], ["S", 0.3426, 0.8442, 0.1288], ["W", 0.8414, 0.5099, 0.0654], ["S", 0.5091, 0.1765, 0.0018], ["S", 0.5082, 0.1794, 0.1282], ["W", 0.0069, 0.842, 0.0661], ["S", 0.6757, 0.5103, 0.0007], ["S", 0.6733, 0.5101, 0.1283], ["W", 0.0075, 0.3433, 0.0653], ["S", 0.6748, 0.0111, 0.0008], ["S", 0.6745, 0.0093, 0.1284], ["Ti", 0.0779, 0.2401, 0.5861], ["Ti", 0.3651, 0.6008, 0.6434], ["Ga", 0.7262, 0.6472, 0.6924], ["Ti", 0.5214, 0.8413, 0.5718], ["O", 0.6198, 0.4102, 0.434], ["O", 0.0633, 0.9736, 0.3645], ["O", 0.9047, 0.3538, 0.6697], ["O", 0.1018, 0.4367, 0.3757], ["Ga", 0.9072, 0.2199, 0.4926], ["Ga", 0.9863, 0.9787, 0.6849], ["Ga", 0.5528, 0.9535, 0.6951], ["O", 0.1824, 0.2516, 0.3059], ["O", 0.1843, 0.0589, 0.8114], ["Ga", 0.0018, 0.517, 0.4175], ["O", 0.5564, 0.0787, 0.2267], ["O", 0.8252, 0.6782, 0.3593], ["O", 0.7855, 0.6975, 0.5542], ["Ti", 0.9653, 0.3374, 0.8351], ["Ti", 0.1908, 0.4001, 0.4396], ["O", 0.9892, 0.0366, 0.545], ["O", 0.5403, 0.8071, 0.2611], ["O", 0.6896, 0.3099, 0.5402], ["O", 0.7868, 0.249, 0.8594], ["Ti", 0.9983, 0.0161, 0.4295], ["O", 0.6172, 0.9483, 0.7649], ["O", 0.1668, 0.5199, 0.833], ["O", 0.3259, 0.3219, 0.4197], ["O", 0.5581, 0.0288, 0.5699], ["O", 0.6925, 0.7139, 0.7545], ["O", 0.1045, 0.8773, 0.5657], ["Ti", 0.0625, 0.5234, 0.6403], ["O", 0.3075, 0.8146, 0.8706], ["O", 0.9254, 0.2863, 0.7636], ["O", 0.5818, 0.2538, 0.6335], ["O", 0.68, 0.2694, 0.755], ["Ti", 0.4797, 0.4406, 0.4614], ["O", 0.0325, 0.7977, 0.2628], ["Ti", 0.7118, 0.0581, 0.3966], ["O", 0.6143, 0.6331, 0.4498], ["O", 0.1042, 0.3089, 0.5018], ["O", 0.4611, 0.5035, 0.2277], ["O", 0.5174, 0.8031, 0.65], ["O", 0.5696, 0.0437, 0.3473], ["O", 0.5033, 0.4232, 0.5368], ["Ga", 0.5093, 0.9495, 0.2789], ["O", 0.1562, 0.0588, 0.464], ["O", 0.4432, 0.629, 0.5723], ["O", 0.8864, 0.7938, 0.6583], ["O", 0.7145, 0.0943, 0.6639], ["Ti", 0.4404, 0.6223, 0.2736], ["O", 0.3205, 0.9255, 0.438], ["Ti", 0.8715, 0.4298, 0.7386], ["Ga", 0.5154, 0.2739, 0.5675], ["O", 0.335, 0.7114, 0.7687], ["O", 0.3999, 0.8225, 0.5128], ["O", 0.3211, 0.8764, 0.308], ["Ti", 0.2283, 0.179, 0.3623], ["O", 0.8854, 0.0089, 0.7415], ["Ga", 0.3888, 0.9984, 0.3699], ["O", 0.7493, 0.4956, 0.7095], ["O", 0.0694, 0.8522, 0.8934], ["O", 0.845, 0.0549, 0.4551], ["O", 0.355, 0.721, 0.389], ["O", 0.9959, 0.3459, 0.2666], ["O", 0.3715, 0.5436, 0.4562], ["O", 0.3352, 0.0975, 0.9069], ["Ga", 0.7098, 0.3226, 0.4661], ["Ti", 0.0303, 0.0885, 0.8076], ["Ga", 0.596, 0.5972, 0.5749], ["O", 0.1525, 0.4187, 0.6128], ["O", 0.1556, 0.9935, 0.6958], ["Ti", 0.1744, 0.0508, 0.5394], ["O", 0.8812, 0.2216, 0.5657], ["Ga", 0.3619, 0.5913, 0.8186], ["Ti", 0.0298, 0.2777, 0.3281], ["O", 0.4064, 0.9857, 0.7029], ["Ga", 0.8867, 0.1745, 0.7004], ["O", 0.8692, 0.3217, 0.4401], ["O", 0.0319, 0.2176, 0.8535], ["O", 0.8813, 0.8285, 0.455], ["Ti", 0.7124, 0.854, 0.7946], ["O", 0.9926, 0.1334, 0.6501], ["O", 0.2499, 0.6695, 0.6406], ["Ga", 0.6196, 0.2171, 0.827], ["O", 0.0776, 0.2053, 0.4012], ["Ga", 0.0052, 0.7888, 0.3347], ["O", 0.0747, 0.6708, 0.365], ["Ga", 0.5848, 0.312, 0.703], ["O", 0.1323, 0.2228, 0.7512], ["Ga", 0.4601, 0.0173, 0.4996], ["Ga", 0.4546, 0.8756, 0.8127], ["O", 0.2614, 0.587, 0.2785], ["Ti", 0.3141, 0.3456, 0.7464], ["Ga", 0.9465, 0.7338, 0.5956], ["Ga", 0.8341, 0.8746, 0.5223], ["O", 0.3816, 0.1196, 0.5297], ["O", 0.1875, 0.8396, 0.785], ["O", 0.8491, 0.1396, 0.3453], ["Ti", 0.1428, 0.6543, 0.7836], ["O", 0.1445, 0.5621, 0.4673], ["O", 0.869, 0.925, 0.8372], ["O", 0.4921, 0.5936, 0.3427], ["O", 0.3885, 0.4435, 0.8085], ["O", 0.5315, 0.7586, 0.8398], ["O", 0.9671, 0.5822, 0.6015], ["O", 0.9446, 0.5096, 0.8057], ["O", 0.3652, 0.1432, 0.3494], ["O", 0.4487, 0.0443, 0.8149], ["O", 0.5773, 0.557, 0.6469], ["O", 0.2272, 0.2102, 0.5833], ["O", 0.6441, 0.8712, 0.3953], ["O", 0.6128, 0.1199, 0.4517], ["Ga", 0.2301, 0.6879, 0.329], ["O", 0.6757, 0.8682, 0.5429], ["Ti", 0.2898, 0.0189, 0.7414], ["Ti", 0.2373, 0.956, 0.8607], ["O", 0.8824, 0.5603, 0.4553], ["O", 0.3305, 0.4821, 0.7009], ["Ga", 0.7141, 0.1943, 0.5993], ["Ti", 0.5061, 0.6897, 0.4021], ["O", 0.0583, 0.5879, 0.7154], ["O", 0.4061, 0.2413, 0.7309], ["O", 0.5561, 0.3164, 0.8659], ["Ti", 0.7836, 0.6356, 0.4278], ["Ga", 0.2806, 0.7416, 0.4554], ["H", 0.5801, 0.168, 0.2426], ["H", 0.1263, 0.8712, 0.2539], ["H", 0.3995, 0.4033, 0.2317], ["H", 0.0728, 0.4255, 0.2483], ["H", 0.5184, 0.3644, 0.8448], ["H", 0.4199, 0.1875, 0.8942], ["H", 0.9801, 0.8437, 0.8835], ["H", 0.3268, 0.7947, 0.907]]}, "structure_after_r2scan": {"lattice_angstrom": [[10.97, 0.0, 0.0], [-5.485, 9.5, 0.0], [0.0, 0.0, 24.497]], "sites_fractional": [["W", 0.1459, 0.6593, 0.0665], ["S", 0.8132, 0.3266, 0.0024], ["S", 0.8132, 0.3263, 0.1308], ["W", 0.3133, 0.9943, 0.0665], ["S", 0.9792, 0.6593, 0.0026], ["S", 0.9796, 0.659, 0.1308], ["W", 0.1455, 0.1592, 0.0663], ["S", 0.8141, 0.8262, 0.0019], ["S", 0.8118, 0.826, 0.1303], ["W", 0.313, 0.4933, 0.0657], ["S", 0.9798, 0.16, 0.002], ["S", 0.9787, 0.159, 0.1304], ["W", 0.4804, 0.8272, 0.0652], ["S", 0.1456, 0.493, 0.002], ["S", 0.147, 0.4929, 0.1304], ["W", 0.4802, 0.3268, 0.0659], ["S", 0.1449, 0.9923, 0.0033], ["S", 0.1463, 0.9932, 0.1309], ["W", 0.6463, 0.6597, 0.0657], ["S", 0.3125, 0.3255, 0.0018], ["S", 0.3124, 0.3261, 0.1294], ["W", 0.813, 0.9927, 0.0658], ["S", 0.4796, 0.6596, 0.0012], ["S", 0.4796, 0.6616, 0.1289], ["W", 0.6471, 0.1598, 0.0667], ["S", 0.3119, 0.827, 0.0024], ["S", 0.3142, 0.827, 0.1301], ["W", 0.8129, 0.4928, 0.0665], ["S", 0.4817, 0.1602, 0.0029], ["S", 0.4802, 0.1611, 0.1304], ["W", 0.9793, 0.8258, 0.0668], ["S", 0.6471, 0.493, 0.0019], ["S", 0.646, 0.4934, 0.1302], ["W", 0.9796, 0.3263, 0.0664], ["S", 0.6473, 0.9944, 0.0015], ["S", 0.6464, 0.9916, 0.1296], ["Ti", 0.0901, 0.2447, 0.5899], ["Ti", 0.3693, 0.5954, 0.6426], ["Ga", 0.7249, 0.6506, 0.6892], ["Ti", 0.5157, 0.835, 0.5677], ["O", 0.5817, 0.3385, 0.4394], ["O", 0.0982, 0.9923, 0.3625], ["O", 0.9059, 0.3569, 0.6684], ["O", 0.1144, 0.4426, 0.3769], ["Ga", 0.9292, 0.2228, 0.495], ["Ga", 0.9855, 0.9802, 0.6855], ["Ga", 0.5534, 0.9564, 0.6922], ["O", 0.1916, 0.2669, 0.3025], ["O", 0.178, 0.0604, 0.8101], ["Ga", 0.016, 0.5176, 0.4176], ["O", 0.6145, 0.1155, 0.2319], ["O", 0.8565, 0.7104, 0.3535], ["O", 0.81, 0.7124, 0.5504], ["Ti", 0.9561, 0.3379, 0.836], ["Ti", 0.2107, 0.4185, 0.4416], ["O", 0.004, 0.0402, 0.5518], ["O", 0.556, 0.8196, 0.2611], ["O", 0.7103, 0.3179, 0.5409], ["O", 0.7761, 0.2476, 0.858], ["Ti", 0.0293, 0.0339, 0.429], ["O", 0.6095, 0.944, 0.7627], ["O", 0.1568, 0.5183, 0.8334], ["O", 0.3399, 0.3422, 0.413], ["O", 0.5841, 0.0289, 0.5663], ["O", 0.6906, 0.7139, 0.7524], ["O", 0.1274, 0.8875, 0.5694], ["Ti", 0.0698, 0.5293, 0.6425], ["O", 0.2976, 0.8123, 0.8682], ["O", 0.9201, 0.291, 0.7635], ["O", 0.5872, 0.2564, 0.6317], ["O", 0.6757, 0.2714, 0.7543], ["Ti", 0.4972, 0.4326, 0.457], ["O", 0.0944, 0.7518, 0.2781], ["Ti", 0.7275, 0.0569, 0.4002], ["O", 0.6335, 0.6127, 0.4339], ["O", 0.1265, 0.3184, 0.5029], ["O", 0.4547, 0.4999, 0.2298], ["O", 0.5197, 0.8111, 0.6446], ["O", 0.602, 0.0653, 0.3504], ["O", 0.5273, 0.4449, 0.5342], ["Ga", 0.5466, 0.9741, 0.2793], ["O", 0.176, 0.0749, 0.4689], ["O", 0.4288, 0.6257, 0.5702], ["O", 0.8916, 0.7966, 0.658], ["O", 0.7194, 0.0983, 0.6642], ["Ti", 0.4429, 0.6335, 0.2701], ["O", 0.3476, 0.9531, 0.4349], ["Ti", 0.8662, 0.4311, 0.7375], ["Ga", 0.5383, 0.2954, 0.5653], ["O", 0.3244, 0.7073, 0.7691], ["O", 0.3924, 0.8292, 0.5124], ["O", 0.3609, 0.9109, 0.3076], ["Ti", 0.2515, 0.201, 0.3569], ["O", 0.8817, 0.01, 0.7408], ["Ga", 0.4227, 0.0323, 0.3684], ["O", 0.7412, 0.4944, 0.7054], ["O", 0.0526, 0.8446, 0.8894], ["O", 0.8691, 0.0499, 0.4623], ["O", 0.3678, 0.7327, 0.3861], ["O", 0.9958, 0.3594, 0.2728], ["O", 0.3938, 0.5583, 0.4569], ["O", 0.3213, 0.0891, 0.9055], ["Ga", 0.7302, 0.3228, 0.4662], ["Ti", 0.0228, 0.088, 0.8071], ["Ga", 0.6114, 0.6291, 0.5672], ["O", 0.162, 0.4244, 0.6161], ["O", 0.1568, 0.9993, 0.6948], ["Ti", 0.194, 0.0612, 0.545], ["O", 0.8972, 0.2249, 0.567], ["Ga", 0.352, 0.5882, 0.8197], ["Ti", 0.0371, 0.2818, 0.3292], ["O", 0.4074, 0.9897, 0.7], ["Ga", 0.8904, 0.1788, 0.7018], ["O", 0.8898, 0.3177, 0.4417], ["O", 0.0197, 0.2159, 0.8524], ["O", 0.9131, 0.8412, 0.4551], ["Ti", 0.704, 0.8498, 0.7936], ["O", 0.9991, 0.1403, 0.6521], ["O", 0.2567, 0.6687, 0.6491], ["Ga", 0.6097, 0.2154, 0.8255], ["O", 0.0969, 0.2142, 0.4015], ["Ga", 0.0439, 0.8101, 0.3398], ["O", 0.1127, 0.7047, 0.3796], ["Ga", 0.5797, 0.3081, 0.7012], ["O", 0.1248, 0.2281, 0.7512], ["Ga", 0.4751, 0.0275, 0.4995], ["Ga", 0.4475, 0.8732, 0.8111], ["O", 0.2674, 0.605, 0.2781], ["Ti", 0.3101, 0.3411, 0.7486], ["Ga", 0.9607, 0.7453, 0.5954], ["Ga", 0.8477, 0.8937, 0.52], ["O", 0.401, 0.1307, 0.5325], ["O", 0.1813, 0.8411, 0.783], ["O", 0.8686, 0.1292, 0.3487], ["Ti", 0.134, 0.6543, 0.7852], ["O", 0.1605, 0.5741, 0.4672], ["O", 0.8613, 0.924, 0.8357], ["O", 0.49, 0.5988, 0.339], ["O", 0.3777, 0.4395, 0.811], ["O", 0.5244, 0.7568, 0.8381], ["O", 0.9831, 0.5938, 0.6013], ["O", 0.9351, 0.5108, 0.805], ["O", 0.3911, 0.1701, 0.3439], ["O", 0.4406, 0.0415, 0.812], ["O", 0.5832, 0.5876, 0.6399], ["O", 0.2434, 0.2205, 0.5875], ["O", 0.6569, 0.871, 0.4012], ["O", 0.6395, 0.1158, 0.4566], ["Ga", 0.2441, 0.7219, 0.323], ["O", 0.6609, 0.8219, 0.5359], ["Ti", 0.2903, 0.0193, 0.7401], ["Ti", 0.2228, 0.9504, 0.859], ["O", 0.8615, 0.5308, 0.4408], ["O", 0.347, 0.4788, 0.7007], ["Ga", 0.728, 0.2007, 0.5996], ["Ti", 0.508, 0.6894, 0.3999], ["O", 0.0526, 0.5893, 0.7162], ["O", 0.4045, 0.2392, 0.732], ["O", 0.5425, 0.3099, 0.8649], ["Ti", 0.8173, 0.6669, 0.4224], ["Ga", 0.2852, 0.7594, 0.4486], ["H", 0.635, 0.2032, 0.2486], ["H", 0.1388, 0.8166, 0.2481], ["H", 0.3822, 0.4025, 0.236], ["H", 0.0698, 0.4427, 0.2548], ["H", 0.5068, 0.3624, 0.8454], ["H", 0.4055, 0.1803, 0.8938], ["H", 0.9615, 0.8344, 0.881], ["H", 0.3128, 0.7927, 0.9054]]}, "definitions": "The barrier for holes is the channel's valence edge less the insulator's, and that for electrons is the insulator's conduction edge less the channel's. By our own rule, the glass's valence edge passes over one filled level for every 20 anions, which in oxides usually puts it 0.2 to 0.7 eV under the highest, and with nitrogen can put it further. Its conduction edge passes over up to as many empty levels that are spread over fewer than ten atoms.", "run_times": ["r²SCAN and HSE06 on the channel in our DFT code, 2 runs (3 to 12 atoms): 22 to 28 s each on 16 vCPUs (AMD EPYC, Intel Xeon).", "melt, quench and vibrations of the glass with PET-MAD, 6 runs (110 atoms): 2,395 to 4,242 s each on 4 vCPUs (AMD EPYC).", "r²SCAN relaxation of the glass in our DFT code, 6 runs (110 atoms): 220 to 949 s each on 16 vCPUs (AMD EPYC, Intel Xeon).", "levels of the glass in our DFT code, once with HSE06 and twice with dielectric-dependent PBE0, 6 runs (110 atoms): 337 to 811 s each on 16 vCPUs (AMD EPYC, Intel Xeon).", "melt and quench of the film with PET-MAD, 16 runs (133 atoms): 2,153 to 2,574 s each on 4 vCPUs (AMD EPYC).", "relaxation of the sheet on the film with PET-MAD and D3, 16 runs (169 atoms): 456 to 1,053 s each on 4 vCPUs (AMD EPYC).", "r²SCAN+rVV10 relaxation of the stack in our DFT code, 16 runs (169 atoms): 63 to 134 s each on 16 vCPUs (AMD EPYC, Intel Xeon)."]}